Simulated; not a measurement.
{"formula": "K4AgCu3F12", "space_group": "I4/mmm", "property": "electric field gradients and quadrupole couplings", "method": {"name": "r²SCAN+U (U = 3 eV on Cu)", "program": "dft", "known_error": "In our tests on 74 crystals, none a known magnet or with a U, 83 quadrupole couplings lay typically 10% from the measured ones, but small ones can be far off, and in four salts with nearly degenerate d orbitals Fe's Mössbauer splittings were mostly 1.6 to 3 times too large."}, "notes": ["The gradients are for atoms at rest. Vzz is the tensor's principal value of largest size. A coupling is the size of eQVzz/h, for the isotope's tabulated quadrupole moment Q (Stone, IAEA, INDC(NDS)-0833, 2021). A site's number counts its element's sites in the structure's order.", "The gradients are those of the magnetic state, whose order, uneven filling of the orbitals or slight distortion can give a site a gradient or an asymmetry that the structure's symmetry forbids. Where it makes a site's atoms differ, the largest is given. An NQR line leaves out the hyperfine field of that order, which would split it.", "The remaining notes are on the crystal's structure and ground state.", "r²SCAN+U can choose the wrong magnetic order, or give one to a crystal that really has none.", "Where Cu is beyond divalent, the gap and the moments can be false: r²SCAN with a U gave both to LaCuO₃, whose films are paramagnetic metals (Wang et al., arXiv:2504.07369, 2025).", "With a U, an order of the d orbitals can distort a crystal far more than it really does."], "caution": "Some of these results are doubtful; see the notes after them.", "structure": {"cell": {"a": 8.259, "c": 8.189}, "sites": [["K", "8f", 0.25, 0.25, 0.25], ["Ag", "2a", 0, 0, 0], ["Cu", "2b", 0, 0, 0.5], ["Cu", "4c", 0, 0.5, 0], ["F", "4d", 0, 0.5, 0.25], ["F", "4e", 0, 0, 0.2489], ["F", "8i", 0.2748, 0, 0], ["F", "8j", 0.2655, 0.5, 0]], "relaxed_in": "r²SCAN+U (U = 3 eV on Cu)", "starting_structure": "a calculated one from the Alexandria database"}, "values": {"sites": {"K": {"Vzz_1e21_V_per_m2": 0.79, "asymmetry": 0.26, "isotope": "39K", "quadrupole_coupling_size_MHz": 1.15, "highest_NQR_line_MHz": 0.582}, "Ag": {"Vzz_1e21_V_per_m2": 13.4, "asymmetry": 0.0}, "Cu1": {"Vzz_1e21_V_per_m2": -21.7, "asymmetry": 0.0, "Vzz_axis": "along c (towards a neighbouring F)", "isotope": "63Cu", "quadrupole_coupling_size_MHz": 115, "highest_NQR_line_MHz": 57.7}, "Cu2": {"Vzz_1e21_V_per_m2": 21.4, "asymmetry": 0.82, "Vzz_axis": "at right angles to c (towards a neighbouring F)", "isotope": "63Cu", "quadrupole_coupling_size_MHz": 114, "highest_NQR_line_MHz": 63.1}, "F1": {"Vzz_1e21_V_per_m2": 11.4, "asymmetry": 0.0}, "F2": {"Vzz_1e21_V_per_m2": 14.2, "asymmetry": 0.0}, "F3": {"Vzz_1e21_V_per_m2": 12.0, "asymmetry": 0.04}, "F4": {"Vzz_1e21_V_per_m2": 10.8, "asymmetry": 0.05}}}, "ground_state": {"method": "r²SCAN+U", "program": "dft", "energy_above_hull_meV_per_atom": 13, "magnetic_order": "antiferromagnetic"}, "notes_on_the_results": {"notes": ["By Löwdin's projections, Cu1's d orbitals hold 9.09 electrons, and dxy + dx²−y² − (dxz + dyz)/2 − dz² is −0.63, with z along the axis of Vzz; Cu2's d orbitals hold 9.16 electrons, and dxy + dx²−y² − (dxz + dyz)/2 − dz² is +0.70, with z along the axis of Vzz. These counts move charge from anions to cations, so they compare only between sites with like neighbours, and to about 0.03 electron. A positive imbalance makes Vzz more positive, but uneven p orbitals, which aren't counted, often outweigh it.", "Where the asymmetry is near 1, Vzz's sign and axis say little.", "The remaining notes are on the crystal's structure and ground state.", "The crystal's relaxation began in space group Im-3m with 20 atoms in the primitive cell, and didn't keep that symmetry.", "The electrons with a U may settle in several states, and this is the lowest that a search found in this cell.", "The crystal has moments on Ag, which has no U, and in our tests on such compounds the gap in r²SCAN+U was typically a third of HSE06's."]}, "run_times": {"this_property": ["r²SCAN+U single point with electric field gradients (40 atoms, 5×5×5 k-mesh, spin-polarised): 95 s on 16 vCPUs (Intel Xeon).", "r²SCAN+U single point (40 atoms, 5×5×5 k-mesh, spin-polarised): 76 s on 16 vCPUs (Intel Xeon).", "Together these used 46 vCPU-minutes."]}}